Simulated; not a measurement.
{"formula": "Mn2FeNi", "space_group": "P4mm", "property": "orbital make-up of the electronic states", "method": {"name": "r²SCAN, with Löwdin's projections of the states", "program": "our DFT code", "known_error": "In our tests on 61 crystals, our DFT code and VASP agreed within 0.05 eV on a centre and 1 point on a share nine times in ten, but another choice of orbitals often changes a share by 10 to 60% of itself, and typically moves a centre by 0.1 eV, or by 0.3 for an early metal's d and 0.7 for a metal's p."}, "notes": ["Our DFT code projects the states on free atoms' orbitals, made orthogonal by Löwdin's method, and our own script averages over energy, so counts and shares are approximate.", "A shell's centre is the mean energy of the middle 80% of its filled states, over all its element's atoms, and its marks are the means around their 10% and 90% points. Its count includes its share of the bonds, so a formally empty shell has one too.", "Energies are from the Fermi level, and states are counted down to −12 eV. A shell may have gaps between its marks, so its centre is a mean and needn't be a level. Weight in a distant band can pull a mark far out, and the centre too.", "Densities of states are of both spins, and are converged to about 5%, except beside narrow peaks and in dips. Those at the Fermi level are averaged over about 0.1 eV, so beside a steep edge they take in its tail.", "The rest of the states lies in shells that aren't named, such as most elements' outer s, or in no orbital, as between the atoms. Most metals' empty p shells aren't projected on, so their neighbours' counts and shares take in part of that weight.", "The remaining notes are on the crystal's structure and ground state.", "r²SCAN puts the magnetic metals Cr, Fe and Co too low in energy beside many of their compounds, so one that has been made can seem unstable, most of all where that element is among its competing phases.", "r²SCAN can give a metal moments that are too large, or that the real one lacks, and can choose the wrong order.", "r²SCAN's large moments on Mn made several metals' volumes over 5% too large in our tests."], "caution": "The crystal's structure or ground state is in some doubt; see the notes after the results.", "values": {"filled_shells": {"Mn 3d": {"electrons_per_atom": 5.7, "centre_eV": -2.95, "lower_mark_eV": -4.7, "upper_mark_eV": -1.3}, "Fe 3d": {"electrons_per_atom": 6.7, "centre_eV": -3.22, "lower_mark_eV": -5.1, "upper_mark_eV": -1.2}, "Ni 3d": {"electrons_per_atom": 8.8, "centre_eV": -2.85, "lower_mark_eV": -4.6, "upper_mark_eV": -1.6}}, "states_at_the_fermi_level_per_eV_per_atom": 0.4, "mean_states_per_eV_per_atom_in_ranges_from_the_fermi_level": {"−1.5 to 0 eV": 0.65, "−0.3 to 0 eV": 0.27, "0 to 0.3 eV": 0.69, "0 to 1.5 eV": 1.04}, "shares_at_the_fermi_level_percent": {"Mn 3d": 31, "Fe 3d": 29, "Ni 3d": 16, "the rest": 24}, "states_at_the_fermi_level_per_eV_per_atom_of_its_element": {"Mn 3d": 0.24, "Fe 3d": 0.46, "Ni 3d": 0.26}}, "structure": {"cell": {"a": 2.734, "c": 6.821}, "sites": [["Mn", "1a", 0, 0, 0], ["Mn", "1b", 0.5, 0.5, 0.2782], ["Fe", "1a", 0, 0, 0.5324], ["Ni", "1b", 0.5, 0.5, 0.7553]], "relaxed_in": "r²SCAN", "starting_structure": "a calculated one from the Alexandria database"}, "ground_state": {"method": "r²SCAN", "program": "our DFT code", "energy_above_hull_meV_per_atom": 58, "magnetic_order": "antiferromagnetic"}, "notes_on_the_results": {"notes": ["Within 1.5 eV of the Fermi level the density of states, per eV and atom and averaged over about 0.1 eV, is highest (1.51) at +0.65 eV. Within 1.5 eV of the Fermi level it is lowest (0.24) at −0.25 eV.", "The remaining notes are on the crystal's structure and ground state.", "The crystal's relaxation moved far from the starting structure.", "The crystal's relaxation began in space group Pmm2 with 4 atoms in the primitive cell, and ended within 0.03 Å of the higher symmetry of space group P4mm."]}, "run_times": {"this_property": ["Our DFT code, r²SCAN single point with density of states (8 atoms, 507 k-points, 2,880-point k-mesh for the density of states, spin-polarised): 38 s on 16 vCPUs (Intel Xeon)."]}}